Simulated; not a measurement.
{"series": "Ions by the loss of O from MOCl2, in the gas", "what_changes": "the central atom, M", "about": "These values are gathered from the members' own records, and the series may have further members that aren't given here. A pair of members is compared in the methods that have both. The methods disagree on it if two put it in opposite orders, each by more than any stated margin, and it's otherwise too close to tell if one is within that margin. Signs are counted likewise. A percentage is null where the mean size is within the margin. Agreement between methods doesn't show that they're right.", "quantities": [{"quantity": "the threshold at 0 K of dissociative attachment, with the electron on what is lost, in eV", "methods_and_checks": ["A threshold is the least energy that an electron has to bring for the parts at rest, with no barrier or resonance calculated, and a negative one means that the step gives out energy. Single points in PySCF, in a triple-zeta basis with diffuse functions (quadruple zeta for CCSD(T)), on ωB97X-D3(BJ) structures, with a shared spin–orbit shift and, unless the value is vertical, zero-point energy. A member may never have been made. Each ion has the lowest form that any start reached. Other isomers weren't searched for, and may lie lower. Thresholds of attachment aren't checked against measurements."], "members": [{"member": "e⁻ + TiOCl2 → TiCl2 + O⁻", "note": "ωB97M-V is 0.65 eV from CCSD(T) for this value, so the main value is unsure. CCSD(T) is unsure, since its triples move it by 0.93 eV for this value.", "ωB97M-V": 4.8, "PBE0-D3(BJ)": 4.95, "r²SCAN-D4": 5.36, "B2GP-PLYP-D3(BJ)": 5.46, "CCSD(T)": 5.45}, {"member": "e⁻ + ZrOCl2 → ZrCl2 + O⁻", "ωB97M-V": 6.08, "PBE0-D3(BJ)": 6.01, "r²SCAN-D4": 6.07, "B2GP-PLYP-D3(BJ)": 6.32, "CCSD(T)": 6.32}, {"member": "e⁻ + HfOCl2 → HfCl2 + O⁻", "note": "In the reference determinant of CCSD(T), HfCl2 is a mixture of spins (⟨S²⟩ is 0.51, against 0.00 for a pure singlet), which makes CCSD(T) and B2GP-PLYP-D3(BJ) less sure.", "ωB97M-V": 5.61, "PBE0-D3(BJ)": 5.79, "r²SCAN-D4": 5.96, "B2GP-PLYP-D3(BJ)": 5.98, "CCSD(T)": 5.85}, {"member": "e⁻ + VOCl2 → VCl2 + O⁻", "note": "ωB97M-V is 0.68 eV from CCSD(T) for this value, so the main value is unsure. CCSD(T) is unsure, since its triples move it by 1.14 eV for this value.", "ωB97M-V": 4.0, "PBE0-D3(BJ)": 4.14, "r²SCAN-D4": 4.75, "B2GP-PLYP-D3(BJ)": 4.79, "CCSD(T)": 4.68}, {"member": "e⁻ + NbOCl2 → NbCl2 + O⁻", "ωB97M-V": 5.75, "PBE0-D3(BJ)": 5.75, "r²SCAN-D4": 5.96, "B2GP-PLYP-D3(BJ)": 6.14, "CCSD(T)": 6.06}, {"member": "e⁻ + TaOCl2 → TaCl2 + O⁻", "note": "The methods disagree on the spin of TaCl2: the doublet is lower in ωB97M-V, by up to 0.03 eV. The relaxed TaCl2 is taken as the quartet in every method.", "ωB97M-V": 6.57, "PBE0-D3(BJ)": 6.53, "r²SCAN-D4": 6.75, "B2GP-PLYP-D3(BJ)": 6.89, "CCSD(T)": 6.74}, {"member": "e⁻ + CrOCl2 → CrCl2 + O⁻", "note": "ωB97M-V is 0.71 eV from CCSD(T) for this value, so the main value is unsure. CCSD(T) is unsure, since its triples move it by 1.21 eV for this value. Its own record has more doubts.", "ωB97M-V": 2.91, "PBE0-D3(BJ)": 3.09, "r²SCAN-D4": 3.76, "B2GP-PLYP-D3(BJ)": 3.42, "CCSD(T)": 3.62}, {"member": "e⁻ + MoOCl2 → MoCl2 + O⁻", "note": "ωB97M-V is 0.35 eV from CCSD(T) for this value, so the main value is unsure.", "ωB97M-V": 5.05, "PBE0-D3(BJ)": 5.07, "r²SCAN-D4": 5.29, "B2GP-PLYP-D3(BJ)": 5.52, "CCSD(T)": 5.4}, {"member": "e⁻ + WOCl2 → WCl2 + O⁻", "note": "The singlet of WOCl2 lies too close to its triplet to be sure of its spin. The triplet of WCl2 lies too close to its quintet to be sure of its spin.", "ωB97M-V": 6.11, "PBE0-D3(BJ)": 6.12, "r²SCAN-D4": 6.34, "B2GP-PLYP-D3(BJ)": 6.52, "CCSD(T)": 6.32}, {"member": "e⁻ + MnOCl2 → MnCl2 + O⁻", "note": "CCSD(T) is unsure, since its triples move it by 0.91 eV for this value. In the reference determinant of CCSD(T), MnOCl2 is a mixture of spins (⟨S²⟩ is 4.33, against 3.75 for a pure quartet), which makes CCSD(T) and B2GP-PLYP-D3(BJ) less sure.", "ωB97M-V": 0.67, "PBE0-D3(BJ)": 0.92, "r²SCAN-D4": 1.8, "B2GP-PLYP-D3(BJ)": 0.21, "CCSD(T)": 1.0}, {"member": "e⁻ + ReOCl2 → ReCl2 + O⁻", "note": "CCSD(T) is unsure, since its triples move it by 0.72 eV for this value.", "ωB97M-V": 4.98, "PBE0-D3(BJ)": 4.91, "r²SCAN-D4": 5.29, "B2GP-PLYP-D3(BJ)": 5.45, "CCSD(T)": 5.06}, {"member": "e⁻ + FeOCl2 → FeCl2 + O⁻", "note": "ωB97M-V is 0.69 eV from CCSD(T) for this value, so the main value is unsure. CCSD(T) is unsure, since its triples move it by 0.80 eV for this value. Its own record has more doubts.", "ωB97M-V": 0.34, "PBE0-D3(BJ)": 0.75, "r²SCAN-D4": 1.76, "B2GP-PLYP-D3(BJ)": -0.08, "CCSD(T)": 1.03}, {"member": "e⁻ + RuOCl2 → RuCl2 + O⁻", "note": "The methods disagree on the spin of RuOCl2: the triplet is lower in r²SCAN-D4, by up to 0.03 eV. The relaxed RuOCl2 is taken as the singlet in every method. ωB97M-V is 0.41 eV from CCSD(T) for this value, so the main value is unsure. Its own record has more doubts.", "ωB97M-V": 2.57, "PBE0-D3(BJ)": 2.68, "r²SCAN-D4": 3.11, "B2GP-PLYP-D3(BJ)": 3.33, "CCSD(T)": 2.98}, {"member": "e⁻ + OsOCl2 → OsCl2 + O⁻", "note": "ωB97M-V is 0.41 eV from CCSD(T) for this value, so the main value is unsure. CCSD(T) is unsure, since its triples move it by 0.67 eV for this value.", "ωB97M-V": 3.92, "PBE0-D3(BJ)": 4.25, "r²SCAN-D4": 4.74, "B2GP-PLYP-D3(BJ)": 4.63, "CCSD(T)": 4.33}, {"member": "e⁻ + CoOCl2 → CoCl2 + O⁻", "note": "ωB97M-V is 0.79 eV from CCSD(T) for this value, so the main value is unsure. CCSD(T) is unsure, since its triples move it by 0.95 eV for this value.", "ωB97M-V": -0.18, "PBE0-D3(BJ)": 0.3, "r²SCAN-D4": 1.39, "B2GP-PLYP-D3(BJ)": -0.34, "CCSD(T)": 0.61}, {"member": "e⁻ + RhOCl2 → RhCl2 + O⁻", "note": "ωB97M-V is 0.62 eV from CCSD(T) for this value, so the main value is unsure. CCSD(T) is unsure, since its triples move it by 0.76 eV for this value.", "ωB97M-V": 1.65, "PBE0-D3(BJ)": 2.0, "r²SCAN-D4": 2.56, "B2GP-PLYP-D3(BJ)": 2.66, "CCSD(T)": 2.27}, {"member": "e⁻ + IrOCl2 → IrCl2 + O⁻", "note": "ωB97M-V is 0.38 eV from CCSD(T) for this value, so the main value is unsure.", "ωB97M-V": 2.52, "PBE0-D3(BJ)": 2.86, "r²SCAN-D4": 3.16, "B2GP-PLYP-D3(BJ)": 3.21, "CCSD(T)": 2.91}, {"member": "e⁻ + PtOCl2 → PtCl2 + O⁻", "note": "The methods disagree on the spin of PtOCl2: the singlet is lower in B2GP-PLYP-D3(BJ), by up to 0.18 eV. The relaxed PtOCl2 is taken as the triplet in every method.", "ωB97M-V": 0.87, "PBE0-D3(BJ)": 1.16, "r²SCAN-D4": 1.45, "B2GP-PLYP-D3(BJ)": 1.21, "CCSD(T)": 1.1}, {"member": "e⁻ + BOCl2 → BCl2 + O⁻", "ωB97M-V": 4.44, "PBE0-D3(BJ)": 4.4, "r²SCAN-D4": 4.38, "B2GP-PLYP-D3(BJ)": 4.32, "CCSD(T)": 4.34}, {"member": "e⁻ + AlOCl2 → AlCl2 + O⁻", "ωB97M-V": 3.17, "PBE0-D3(BJ)": 3.05, "r²SCAN-D4": 3.1, "B2GP-PLYP-D3(BJ)": 3.11, "CCSD(T)": 3.16}, {"member": "e⁻ + COCl2 → CCl2 + O⁻", "ωB97M-V": 5.71, "PBE0-D3(BJ)": 5.88, "r²SCAN-D4": 5.83, "B2GP-PLYP-D3(BJ)": 5.81, "CCSD(T)": 5.7}, {"member": "e⁻ + SiOCl2 → SiCl2 + O⁻", "ωB97M-V": 3.88, "PBE0-D3(BJ)": 3.97, "r²SCAN-D4": 4.14, "B2GP-PLYP-D3(BJ)": 4.09, "CCSD(T)": 4.07}, {"member": "e⁻ + GeOCl2 → GeCl2 + O⁻", "note": "ωB97M-V is 0.36 eV from CCSD(T) for this value, so the main value is unsure.", "ωB97M-V": 1.68, "PBE0-D3(BJ)": 1.82, "r²SCAN-D4": 1.95, "B2GP-PLYP-D3(BJ)": 1.97, "CCSD(T)": 2.03}, {"member": "e⁻ + SnOCl2 → SnCl2 + O⁻", "ωB97M-V": 0.71, "PBE0-D3(BJ)": 0.81, "r²SCAN-D4": 0.95, "B2GP-PLYP-D3(BJ)": 0.89, "CCSD(T)": 0.99}, {"member": "e⁻ + PbOCl2 → PbCl2 + O⁻", "ωB97M-V": -0.65, "PBE0-D3(BJ)": -0.53, "r²SCAN-D4": -0.41, "B2GP-PLYP-D3(BJ)": -0.53, "CCSD(T)": -0.4}, {"member": "e⁻ + POCl2 → PCl2 + O⁻", "ωB97M-V": 3.31, "PBE0-D3(BJ)": 3.4, "r²SCAN-D4": 3.52, "B2GP-PLYP-D3(BJ)": 3.41, "CCSD(T)": 3.41}, {"member": "e⁻ + AsOCl2 → AsCl2 + O⁻", "ωB97M-V": 1.73, "PBE0-D3(BJ)": 1.88, "r²SCAN-D4": 2.01, "B2GP-PLYP-D3(BJ)": 1.75, "CCSD(T)": 1.92}, {"member": "e⁻ + SbOCl2 → SbCl2 + O⁻", "ωB97M-V": 1.47, "PBE0-D3(BJ)": 1.57, "r²SCAN-D4": 1.65, "B2GP-PLYP-D3(BJ)": 1.47, "CCSD(T)": 1.56}, {"member": "e⁻ + SOCl2 → SCl2 + O⁻", "ωB97M-V": 2.84, "PBE0-D3(BJ)": 3.02, "r²SCAN-D4": 3.19, "B2GP-PLYP-D3(BJ)": 2.95, "CCSD(T)": 2.92}, {"member": "e⁻ + SeOCl2 → SeCl2 + O⁻", "ωB97M-V": 2.07, "PBE0-D3(BJ)": 2.28, "r²SCAN-D4": 2.48, "B2GP-PLYP-D3(BJ)": 2.29, "CCSD(T)": 2.29}, {"member": "e⁻ + TeOCl2 → TeCl2 + O⁻", "ωB97M-V": 2.07, "PBE0-D3(BJ)": 2.25, "r²SCAN-D4": 2.47, "B2GP-PLYP-D3(BJ)": 2.32, "CCSD(T)": 2.38}], "agreement": {"margin": 0.05, "all methods": {"on_each_member's_sign": {"agree": 29, "disagree": 2}, "on_each_pair's_order": {"agree": 432, "disagree": 26, "too_close_to_tell": 7}}, "PBE0-D3(BJ) against ωB97M-V": {"on_each_member's_sign": {"agree": 30, "disagree": 1}, "on_each_pair's_order": {"agree": 451, "disagree": 2, "too_close_to_tell": 12}, "mean_difference": 0.143, "mean_absolute_difference_as_percent_of_the_mean_size": 5.2, "mean_absolute_difference_in_changes_between_members_as_percent_of_their_mean_size": 7.0}, "r²SCAN-D4 against ωB97M-V": {"on_each_member's_sign": {"agree": 30, "disagree": 1}, "on_each_pair's_order": {"agree": 433, "disagree": 18, "too_close_to_tell": 14}, "mean_difference": 0.455, "mean_absolute_difference_as_percent_of_the_mean_size": 14.6, "mean_absolute_difference_in_changes_between_members_as_percent_of_their_mean_size": 17.8}, "B2GP-PLYP-D3(BJ) against ωB97M-V": {"on_each_member's_sign": {"agree": 30, "disagree": 1}, "on_each_pair's_order": {"agree": 444, "disagree": 11, "too_close_to_tell": 10}, "mean_difference": 0.275, "mean_absolute_difference_as_percent_of_the_mean_size": 11.1, "mean_absolute_difference_in_changes_between_members_as_percent_of_their_mean_size": 16.3}, "CCSD(T) against ωB97M-V": {"on_each_member's_sign": {"agree": 30, "disagree": 1}, "on_each_pair's_order": {"agree": 444, "disagree": 7, "too_close_to_tell": 14}, "mean_difference": 0.305, "mean_absolute_difference_as_percent_of_the_mean_size": 9.9, "mean_absolute_difference_in_changes_between_members_as_percent_of_their_mean_size": 10.8}}}, {"quantity": "the threshold at 0 K of dissociative ionisation, in eV", "methods_and_checks": ["A threshold is the least energy that an electron has to bring for the parts at rest, with no barrier or resonance calculated, and a negative one means that the step gives out energy. Single points in PySCF, in a triple-zeta basis with diffuse functions (quadruple zeta for CCSD(T)), on ωB97X-D3(BJ) structures, with a shared spin–orbit shift and, unless the value is vertical, zero-point energy. A member may never have been made. Each ion has the lowest form that any start reached. Other isomers weren't searched for, and may lie lower. The check that follows covers only the members that are marked as within it. On 16 measured thresholds of dissociative ionisation (of halomethanes, three hydrides and three carbonyls), ωB97M-V is off by a mean of 0.25 eV (2.1%), which passes the limit of 3% that was set beforehand, as do its trends."], "members": [{"member": "e⁻ + ZrOCl2 → ZrCl2⁺ + O + 2 e⁻", "ωB97M-V": 14.75, "PBE0-D3(BJ)": 14.6, "r²SCAN-D4": 14.76, "B2GP-PLYP-D3(BJ)": 14.92, "CCSD(T)": 14.97}, {"member": "e⁻ + HfOCl2 → HfCl2⁺ + O + 2 e⁻", "ωB97M-V": 14.74, "PBE0-D3(BJ)": 14.56, "r²SCAN-D4": 14.8, "B2GP-PLYP-D3(BJ)": 14.82, "CCSD(T)": 14.86}, {"member": "e⁻ + VOCl2 → VCl2⁺ + O + 2 e⁻", "note": "ωB97M-V is 0.54 eV from CCSD(T) for this value, so the main value is unsure. CCSD(T) is unsure, since its triples move it by 0.83 eV for this value.", "ωB97M-V": 14.61, "PBE0-D3(BJ)": 14.55, "r²SCAN-D4": 15.1, "B2GP-PLYP-D3(BJ)": 15.22, "CCSD(T)": 15.16}, {"member": "e⁻ + NbOCl2 → NbCl2⁺ + O + 2 e⁻", "ωB97M-V": 15.24, "PBE0-D3(BJ)": 15.16, "r²SCAN-D4": 15.45, "B2GP-PLYP-D3(BJ)": 15.55, "CCSD(T)": 15.58}, {"member": "e⁻ + TaOCl2 → TaCl2⁺ + O + 2 e⁻", "ωB97M-V": 15.76, "PBE0-D3(BJ)": 15.66, "r²SCAN-D4": 15.93, "B2GP-PLYP-D3(BJ)": 15.97, "CCSD(T)": 15.96}, {"member": "e⁻ + CrOCl2 → CrCl2⁺ + O + 2 e⁻", "note": "ωB97M-V is 0.47 eV from CCSD(T) for this value, so the main value is unsure. CCSD(T) is unsure, since its triples move it by 0.82 eV for this value. Its own record has more doubts.", "ωB97M-V": 14.19, "PBE0-D3(BJ)": 14.12, "r²SCAN-D4": 14.58, "B2GP-PLYP-D3(BJ)": 14.45, "CCSD(T)": 14.66}, {"member": "e⁻ + MoOCl2 → MoCl2⁺ + O + 2 e⁻", "ωB97M-V": 15.21, "PBE0-D3(BJ)": 15.07, "r²SCAN-D4": 15.3, "B2GP-PLYP-D3(BJ)": 15.45, "CCSD(T)": 15.41}, {"member": "e⁻ + WOCl2 → WCl2⁺ + O + 2 e⁻", "note": "The singlet of WOCl2 lies too close to its triplet to be sure of its spin.", "ωB97M-V": 15.62, "PBE0-D3(BJ)": 15.51, "r²SCAN-D4": 15.75, "B2GP-PLYP-D3(BJ)": 15.81, "CCSD(T)": 15.7}, {"member": "e⁻ + MnOCl2 → MnCl2⁺ + O + 2 e⁻", "note": "ωB97M-V is 0.36 eV from CCSD(T) for this value, so the main value is unsure. CCSD(T) is unsure, since its triples move it by 0.77 eV for this value. Its own record has more doubts.", "ωB97M-V": 12.9, "PBE0-D3(BJ)": 12.88, "r²SCAN-D4": 13.53, "B2GP-PLYP-D3(BJ)": 12.55, "CCSD(T)": 13.25}, {"member": "e⁻ + ReOCl2 → ReCl2⁺ + O + 2 e⁻", "note": "CCSD(T) is unsure, since its triples move it by 0.68 eV for this value.", "ωB97M-V": 15.33, "PBE0-D3(BJ)": 15.1, "r²SCAN-D4": 15.45, "B2GP-PLYP-D3(BJ)": 15.63, "CCSD(T)": 15.44}, {"member": "e⁻ + FeOCl2 → FeCl2⁺ + O + 2 e⁻", "note": "CCSD(T) is unsure, since its triples move it by 0.62 eV for this value. In the reference determinant of B2GP-PLYP-D3(BJ), FeOCl2 is a mixture of spins (⟨S²⟩ is 6.64, against 6.00 for a pure quintet), which makes B2GP-PLYP-D3(BJ) less sure.", "ωB97M-V": 12.18, "PBE0-D3(BJ)": 12.18, "r²SCAN-D4": 12.85, "B2GP-PLYP-D3(BJ)": 11.58, "CCSD(T)": 12.52}, {"member": "e⁻ + RuOCl2 → RuCl2⁺ + O + 2 e⁻", "note": "The methods disagree on the spin of RuOCl2: the triplet is lower in r²SCAN-D4, by up to 0.03 eV. The relaxed RuOCl2 is taken as the singlet in every method. CCSD(T) is unsure, since its triples move it by 0.72 eV for this value. Its own record has more doubts.", "ωB97M-V": 13.82, "PBE0-D3(BJ)": 13.7, "r²SCAN-D4": 14.03, "B2GP-PLYP-D3(BJ)": 14.35, "CCSD(T)": 14.15}, {"member": "e⁻ + CoOCl2 → CoCl2⁺ + O + 2 e⁻", "note": "ωB97M-V is 0.50 eV from CCSD(T) for this value, so the main value is unsure. CCSD(T) is unsure, since its triples move it by 0.71 eV for this value.", "ωB97M-V": 12.11, "PBE0-D3(BJ)": 12.06, "r²SCAN-D4": 12.84, "B2GP-PLYP-D3(BJ)": 11.66, "CCSD(T)": 12.62}, {"member": "e⁻ + RhOCl2 → RhCl2⁺ + O + 2 e⁻", "note": "The methods disagree on the spin of RhCl2⁺: the triplet is lower in ωB97M-V, by up to 0.05 eV. The relaxed RhCl2⁺ is taken as the quintet in every method. CCSD(T) is unsure, since its triples move it by 0.75 eV for this value.", "ωB97M-V": 13.46, "PBE0-D3(BJ)": 13.37, "r²SCAN-D4": 13.73, "B2GP-PLYP-D3(BJ)": 13.94, "CCSD(T)": 13.79}, {"member": "e⁻ + IrOCl2 → IrCl2⁺ + O + 2 e⁻", "note": "CCSD(T) is unsure, since its triples move it by 0.69 eV for this value.", "ωB97M-V": 14.07, "PBE0-D3(BJ)": 14.0, "r²SCAN-D4": 14.37, "B2GP-PLYP-D3(BJ)": 14.47, "CCSD(T)": 14.28}, {"member": "e⁻ + PtOCl2 → PtCl2⁺ + O + 2 e⁻", "note": "The methods disagree on the spin of PtOCl2: the singlet is lower in B2GP-PLYP-D3(BJ), by up to 0.18 eV. The relaxed PtOCl2 is taken as the triplet in every method.", "ωB97M-V": 12.9, "PBE0-D3(BJ)": 12.92, "r²SCAN-D4": 13.38, "B2GP-PLYP-D3(BJ)": 12.99, "CCSD(T)": 13.11}, {"member": "e⁻ + BOCl2 → BCl2⁺ + O + 2 e⁻", "ωB97M-V": 13.12, "PBE0-D3(BJ)": 13.21, "r²SCAN-D4": 13.35, "B2GP-PLYP-D3(BJ)": 13.0, "CCSD(T)": 13.08}, {"member": "e⁻ + AlOCl2 → AlCl2⁺ + O + 2 e⁻", "ωB97M-V": 12.38, "PBE0-D3(BJ)": 12.35, "r²SCAN-D4": 12.55, "B2GP-PLYP-D3(BJ)": 12.3, "CCSD(T)": 12.38}, {"member": "e⁻ + COCl2 → CCl2⁺ + O + 2 e⁻", "ωB97M-V": 16.34, "PBE0-D3(BJ)": 16.21, "r²SCAN-D4": 16.22, "B2GP-PLYP-D3(BJ)": 16.21, "CCSD(T)": 16.33}, {"member": "e⁻ + SiOCl2 → SiCl2⁺ + O + 2 e⁻", "ωB97M-V": 14.97, "PBE0-D3(BJ)": 14.79, "r²SCAN-D4": 14.95, "B2GP-PLYP-D3(BJ)": 14.97, "CCSD(T)": 15.09}, {"member": "e⁻ + GeOCl2 → GeCl2⁺ + O + 2 e⁻", "ωB97M-V": 13.28, "PBE0-D3(BJ)": 13.21, "r²SCAN-D4": 13.43, "B2GP-PLYP-D3(BJ)": 13.43, "CCSD(T)": 13.59}, {"member": "e⁻ + SnOCl2 → SnCl2⁺ + O + 2 e⁻", "ωB97M-V": 12.12, "PBE0-D3(BJ)": 12.02, "r²SCAN-D4": 12.26, "B2GP-PLYP-D3(BJ)": 12.23, "CCSD(T)": 12.39}, {"member": "e⁻ + PbOCl2 → PbCl2⁺ + O + 2 e⁻", "ωB97M-V": 10.81, "PBE0-D3(BJ)": 10.68, "r²SCAN-D4": 10.9, "B2GP-PLYP-D3(BJ)": 10.8, "CCSD(T)": 11.03}, {"member": "e⁻ + POCl2 → PCl2⁺ + O + 2 e⁻", "ωB97M-V": 13.28, "PBE0-D3(BJ)": 13.47, "r²SCAN-D4": 13.7, "B2GP-PLYP-D3(BJ)": 13.38, "CCSD(T)": 13.39}, {"member": "e⁻ + AsOCl2 → AsCl2⁺ + O + 2 e⁻", "ωB97M-V": 11.8, "PBE0-D3(BJ)": 11.91, "r²SCAN-D4": 12.16, "B2GP-PLYP-D3(BJ)": 11.73, "CCSD(T)": 11.92}, {"member": "e⁻ + SbOCl2 → SbCl2⁺ + O + 2 e⁻", "ωB97M-V": 11.27, "PBE0-D3(BJ)": 11.26, "r²SCAN-D4": 11.47, "B2GP-PLYP-D3(BJ)": 11.13, "CCSD(T)": 11.23}, {"member": "e⁻ + SOCl2 → SCl2⁺ + O + 2 e⁻", "ωB97M-V": 13.74, "PBE0-D3(BJ)": 13.68, "r²SCAN-D4": 13.87, "B2GP-PLYP-D3(BJ)": 13.7, "CCSD(T)": 13.81}, {"member": "e⁻ + SeOCl2 → SeCl2⁺ + O + 2 e⁻", "ωB97M-V": 12.78, "PBE0-D3(BJ)": 12.78, "r²SCAN-D4": 13.02, "B2GP-PLYP-D3(BJ)": 12.86, "CCSD(T)": 12.97}, {"member": "e⁻ + TeOCl2 → TeCl2⁺ + O + 2 e⁻", "ωB97M-V": 12.35, "PBE0-D3(BJ)": 12.34, "r²SCAN-D4": 12.59, "B2GP-PLYP-D3(BJ)": 12.46, "CCSD(T)": 12.59}], "agreement": {"margin": 0.05, "all methods": {"on_each_member's_sign": {"agree": 29, "disagree": 0}, "on_each_pair's_order": {"agree": 375, "disagree": 20, "too_close_to_tell": 11}}, "PBE0-D3(BJ) against ωB97M-V": {"on_each_member's_sign": {"agree": 29, "disagree": 0}, "on_each_pair's_order": {"agree": 393, "disagree": 2, "too_close_to_tell": 11}, "mean_difference": -0.0614, "mean_absolute_difference_as_percent_of_the_mean_size": 0.7, "mean_absolute_difference_in_changes_between_members_as_percent_of_their_mean_size": 5.9}, "r²SCAN-D4 against ωB97M-V": {"on_each_member's_sign": {"agree": 29, "disagree": 0}, "on_each_pair's_order": {"agree": 386, "disagree": 9, "too_close_to_tell": 11}, "mean_difference": 0.248, "mean_absolute_difference_as_percent_of_the_mean_size": 1.9, "mean_absolute_difference_in_changes_between_members_as_percent_of_their_mean_size": 13.4}, "B2GP-PLYP-D3(BJ) against ωB97M-V": {"on_each_member's_sign": {"agree": 29, "disagree": 0}, "on_each_pair's_order": {"agree": 388, "disagree": 9, "too_close_to_tell": 9}, "mean_difference": 0.0838, "mean_absolute_difference_as_percent_of_the_mean_size": 1.6, "mean_absolute_difference_in_changes_between_members_as_percent_of_their_mean_size": 18.1}, "CCSD(T) against ωB97M-V": {"on_each_member's_sign": {"agree": 29, "disagree": 0}, "on_each_pair's_order": {"agree": 387, "disagree": 8, "too_close_to_tell": 11}, "mean_difference": 0.211, "mean_absolute_difference_as_percent_of_the_mean_size": 1.6, "mean_absolute_difference_in_changes_between_members_as_percent_of_their_mean_size": 10.5}}}, {"quantity": "the threshold at 0 K of dissociative attachment, with the electron on what remains, in eV", "methods_and_checks": ["A threshold is the least energy that an electron has to bring for the parts at rest, with no barrier or resonance calculated, and a negative one means that the step gives out energy. Single points in PySCF, in a triple-zeta basis with diffuse functions (quadruple zeta for CCSD(T)), on ωB97X-D3(BJ) structures, with a shared spin–orbit shift and, unless the value is vertical, zero-point energy. A member may never have been made. Each ion has the lowest form that any start reached. Other isomers weren't searched for, and may lie lower. Thresholds of attachment aren't checked against measurements."], "members": [{"member": "e⁻ + ZrOCl2 → ZrCl2⁻ + O", "ωB97M-V": 5.99, "PBE0-D3(BJ)": 6.1, "r²SCAN-D4": 6.24, "B2GP-PLYP-D3(BJ)": 6.22, "CCSD(T)": 6.13}, {"member": "e⁻ + HfOCl2 → HfCl2⁻ + O", "ωB97M-V": 5.83, "PBE0-D3(BJ)": 5.88, "r²SCAN-D4": 6.21, "B2GP-PLYP-D3(BJ)": 6.0, "CCSD(T)": 5.9}, {"member": "e⁻ + VOCl2 → VCl2⁻ + O", "note": "ωB97M-V is 0.74 eV from CCSD(T) for this value, so the main value is unsure. CCSD(T) is unsure, since its triples move it by 1.31 eV for this value.", "ωB97M-V": 3.91, "PBE0-D3(BJ)": 3.89, "r²SCAN-D4": 4.67, "B2GP-PLYP-D3(BJ)": 4.62, "CCSD(T)": 4.65}, {"member": "e⁻ + NbOCl2 → NbCl2⁻ + O", "note": "The methods disagree on the spin of NbCl2⁻: the quintet is lower in PBE0-D3(BJ) and r²SCAN-D4, by up to 0.48 eV. The relaxed NbCl2⁻ is taken as the triplet in every method. The methods disagree on the spin of NbCl2⁻: the singlet is lower in r²SCAN-D4, by up to 0.03 eV. The relaxed NbCl2⁻ is taken as the triplet in every method.", "ωB97M-V": 5.75, "PBE0-D3(BJ)": 6.03, "r²SCAN-D4": 6.52, "B2GP-PLYP-D3(BJ)": 6.21, "CCSD(T)": 6.08}, {"member": "e⁻ + TaOCl2 → TaCl2⁻ + O", "note": "The methods disagree on the spin of TaCl2⁻: the singlet is lower in r²SCAN-D4, by up to 0.10 eV. The relaxed TaCl2⁻ is taken as the triplet in every method.", "ωB97M-V": 6.34, "PBE0-D3(BJ)": 6.55, "r²SCAN-D4": 7.04, "B2GP-PLYP-D3(BJ)": 6.71, "CCSD(T)": 6.52}, {"member": "e⁻ + CrOCl2 → CrCl2⁻ + O", "note": "ωB97M-V is 0.67 eV from CCSD(T) for this value, so the main value is unsure. CCSD(T) is unsure, since its triples move it by 1.38 eV for this value. Its own record has more doubts.", "ωB97M-V": 1.84, "PBE0-D3(BJ)": 1.87, "r²SCAN-D4": 2.7, "B2GP-PLYP-D3(BJ)": 2.2, "CCSD(T)": 2.51}, {"member": "e⁻ + MoOCl2 → MoCl2⁻ + O", "note": "CCSD(T) is unsure, since its triples move it by 0.82 eV for this value.", "ωB97M-V": 4.17, "PBE0-D3(BJ)": 4.06, "r²SCAN-D4": 4.44, "B2GP-PLYP-D3(BJ)": 4.53, "CCSD(T)": 4.35}, {"member": "e⁻ + WOCl2 → WCl2⁻ + O", "note": "The methods disagree on the spin of WCl2⁻: the sextet is lower in PBE0-D3(BJ) and r²SCAN-D4, by up to 0.41 eV. The relaxed WCl2⁻ is taken as the quartet in every method. The singlet of WOCl2 lies too close to its triplet to be sure of its spin.", "ωB97M-V": 5.43, "PBE0-D3(BJ)": 5.71, "r²SCAN-D4": 6.19, "B2GP-PLYP-D3(BJ)": 5.87, "CCSD(T)": 5.65}, {"member": "e⁻ + MnOCl2 → MnCl2⁻ + O", "note": "ωB97M-V is 0.52 eV from CCSD(T) for this value, so the main value is unsure. CCSD(T) is unsure, since its triples move it by 0.89 eV for this value. Its own record has more doubts.", "ωB97M-V": 0.52, "PBE0-D3(BJ)": 0.96, "r²SCAN-D4": 1.96, "B2GP-PLYP-D3(BJ)": 0.31, "CCSD(T)": 1.04}, {"member": "e⁻ + ReOCl2 → ReCl2⁻ + O", "note": "CCSD(T) is unsure, since its triples move it by 0.72 eV for this value.", "ωB97M-V": 4.01, "PBE0-D3(BJ)": 4.24, "r²SCAN-D4": 4.84, "B2GP-PLYP-D3(BJ)": 4.52, "CCSD(T)": 4.21}, {"member": "e⁻ + FeOCl2 → FeCl2⁻ + O", "note": "ωB97M-V is 0.78 eV from CCSD(T) for this value, so the main value is unsure. CCSD(T) is unsure, since its triples move it by 0.74 eV for this value. Its own record has more doubts.", "ωB97M-V": -0.32, "PBE0-D3(BJ)": 0.21, "r²SCAN-D4": 1.17, "B2GP-PLYP-D3(BJ)": -0.62, "CCSD(T)": 0.46}, {"member": "e⁻ + RuOCl2 → RuCl2⁻ + O", "note": "The methods disagree on the spin of RuOCl2: the triplet is lower in r²SCAN-D4, by up to 0.03 eV. The relaxed RuOCl2 is taken as the singlet in every method. ωB97M-V is 0.42 eV from CCSD(T) for this value, so the main value is unsure. Its own record has more doubts.", "ωB97M-V": 1.3, "PBE0-D3(BJ)": 1.57, "r²SCAN-D4": 2.13, "B2GP-PLYP-D3(BJ)": 2.03, "CCSD(T)": 1.72}, {"member": "e⁻ + CoOCl2 → CoCl2⁻ + O", "note": "ωB97M-V is 0.76 eV from CCSD(T) for this value, so the main value is unsure. CCSD(T) is unsure, since its triples move it by 0.88 eV for this value. Its own record has more doubts.", "ωB97M-V": -1.24, "PBE0-D3(BJ)": -0.76, "r²SCAN-D4": 0.36, "B2GP-PLYP-D3(BJ)": -1.66, "CCSD(T)": -0.48}, {"member": "e⁻ + RhOCl2 → RhCl2⁻ + O", "note": "ωB97M-V is 0.55 eV from CCSD(T) for this value, so the main value is unsure. CCSD(T) is unsure, since its triples move it by 1.00 eV for this value.", "ωB97M-V": -0.26, "PBE0-D3(BJ)": 0.19, "r²SCAN-D4": 0.87, "B2GP-PLYP-D3(BJ)": 0.58, "CCSD(T)": 0.28}, {"member": "e⁻ + IrOCl2 → IrCl2⁻ + O", "note": "CCSD(T) is unsure, since its triples move it by 0.71 eV for this value.", "ωB97M-V": 0.95, "PBE0-D3(BJ)": 1.29, "r²SCAN-D4": 1.77, "B2GP-PLYP-D3(BJ)": 1.52, "CCSD(T)": 1.23}, {"member": "e⁻ + PtOCl2 → PtCl2⁻ + O", "note": "The methods disagree on the spin of PtOCl2: the singlet is lower in B2GP-PLYP-D3(BJ), by up to 0.18 eV. The relaxed PtOCl2 is taken as the triplet in every method.", "ωB97M-V": -1.28, "PBE0-D3(BJ)": -0.89, "r²SCAN-D4": -0.29, "B2GP-PLYP-D3(BJ)": -1.0, "CCSD(T)": -1.1}, {"member": "e⁻ + BOCl2 → BCl2⁻ + O", "ωB97M-V": 4.49, "PBE0-D3(BJ)": 4.61, "r²SCAN-D4": 4.78, "B2GP-PLYP-D3(BJ)": 4.47, "CCSD(T)": 4.3}, {"member": "e⁻ + AlOCl2 → AlCl2⁻ + O", "ωB97M-V": 2.22, "PBE0-D3(BJ)": 2.19, "r²SCAN-D4": 2.5, "B2GP-PLYP-D3(BJ)": 2.24, "CCSD(T)": 2.21}, {"member": "e⁻ + COCl2 → CCl2⁻ + O", "ωB97M-V": 5.65, "PBE0-D3(BJ)": 5.56, "r²SCAN-D4": 5.54, "B2GP-PLYP-D3(BJ)": 5.56, "CCSD(T)": 5.53}, {"member": "e⁻ + SiOCl2 → SiCl2⁻ + O", "ωB97M-V": 4.27, "PBE0-D3(BJ)": 4.03, "r²SCAN-D4": 4.28, "B2GP-PLYP-D3(BJ)": 4.3, "CCSD(T)": 4.3}, {"member": "e⁻ + GeOCl2 → GeCl2⁻ + O", "ωB97M-V": 1.73, "PBE0-D3(BJ)": 1.71, "r²SCAN-D4": 1.92, "B2GP-PLYP-D3(BJ)": 1.92, "CCSD(T)": 1.99}, {"member": "e⁻ + SnOCl2 → SnCl2⁻ + O", "ωB97M-V": 0.58, "PBE0-D3(BJ)": 0.56, "r²SCAN-D4": 0.79, "B2GP-PLYP-D3(BJ)": 0.7, "CCSD(T)": 0.8}, {"member": "e⁻ + PbOCl2 → PbCl2⁻ + O", "ωB97M-V": -0.97, "PBE0-D3(BJ)": -0.93, "r²SCAN-D4": -0.73, "B2GP-PLYP-D3(BJ)": -0.9, "CCSD(T)": -0.76}, {"member": "e⁻ + POCl2 → PCl2⁻ + O", "ωB97M-V": 3.16, "PBE0-D3(BJ)": 3.29, "r²SCAN-D4": 3.6, "B2GP-PLYP-D3(BJ)": 3.25, "CCSD(T)": 3.17}, {"member": "e⁻ + AsOCl2 → AsCl2⁻ + O", "note": "The methods disagree on the spin of AsCl2⁻: the triplet is lower in r²SCAN-D4, by up to 0.04 eV. The relaxed AsCl2⁻ is taken as the singlet in every method.", "ωB97M-V": 1.43, "PBE0-D3(BJ)": 1.59, "r²SCAN-D4": 1.89, "B2GP-PLYP-D3(BJ)": 1.42, "CCSD(T)": 1.52}, {"member": "e⁻ + SbOCl2 → SbCl2⁻ + O", "note": "The methods disagree on the spin of SbCl2⁻: the triplet is lower in PBE0-D3(BJ) and r²SCAN-D4, by up to 0.10 eV. The relaxed SbCl2⁻ is taken as the singlet in every method.", "ωB97M-V": 1.05, "PBE0-D3(BJ)": 1.14, "r²SCAN-D4": 1.4, "B2GP-PLYP-D3(BJ)": 1.02, "CCSD(T)": 1.06}, {"member": "e⁻ + SOCl2 → SCl2⁻ + O", "ωB97M-V": 2.36, "PBE0-D3(BJ)": 2.28, "r²SCAN-D4": 2.41, "B2GP-PLYP-D3(BJ)": 2.23, "CCSD(T)": 2.31}, {"member": "e⁻ + SeOCl2 → SeCl2⁻ + O", "ωB97M-V": 1.14, "PBE0-D3(BJ)": 1.18, "r²SCAN-D4": 1.38, "B2GP-PLYP-D3(BJ)": 1.2, "CCSD(T)": 1.32}, {"member": "e⁻ + TeOCl2 → TeCl2⁻ + O", "ωB97M-V": 0.86, "PBE0-D3(BJ)": 0.91, "r²SCAN-D4": 1.15, "B2GP-PLYP-D3(BJ)": 1.0, "CCSD(T)": 1.15}], "agreement": {"margin": 0.05, "all methods": {"on_each_member's_sign": {"agree": 26, "disagree": 3}, "on_each_pair's_order": {"agree": 364, "disagree": 34, "too_close_to_tell": 8}}, "PBE0-D3(BJ) against ωB97M-V": {"on_each_member's_sign": {"agree": 27, "disagree": 2}, "on_each_pair's_order": {"agree": 391, "disagree": 8, "too_close_to_tell": 7}, "mean_difference": 0.142, "mean_absolute_difference_as_percent_of_the_mean_size": 6.7, "mean_absolute_difference_in_changes_between_members_as_percent_of_their_mean_size": 8.2}, "r²SCAN-D4 against ωB97M-V": {"on_each_member's_sign": {"agree": 26, "disagree": 3}, "on_each_pair's_order": {"agree": 371, "disagree": 27, "too_close_to_tell": 8}, "mean_difference": 0.58, "mean_absolute_difference_as_percent_of_the_mean_size": 21.6, "mean_absolute_difference_in_changes_between_members_as_percent_of_their_mean_size": 18.2}, "B2GP-PLYP-D3(BJ) against ωB97M-V": {"on_each_member's_sign": {"agree": 28, "disagree": 1}, "on_each_pair's_order": {"agree": 383, "disagree": 15, "too_close_to_tell": 8}, "mean_difference": 0.191, "mean_absolute_difference_as_percent_of_the_mean_size": 10.1, "mean_absolute_difference_in_changes_between_members_as_percent_of_their_mean_size": 12.8}, "CCSD(T) against ωB97M-V": {"on_each_member's_sign": {"agree": 27, "disagree": 2}, "on_each_pair's_order": {"agree": 386, "disagree": 14, "too_close_to_tell": 6}, "mean_difference": 0.246, "mean_absolute_difference_as_percent_of_the_mean_size": 10.0, "mean_absolute_difference_in_changes_between_members_as_percent_of_their_mean_size": 10.6}}}]}